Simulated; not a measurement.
{"material": "amorphous Nd₀.₆Ta₀.₄O₁.₁₆N₀.₅ on GaN", "family": "amorphous insulators on GaN and silicon carbide", "design": {"channel": "GaN", "host": "Nd", "guest": "Ta", "share": 0.4, "nitrogen": 0.3}, "what": "band alignment of amorphous Nd₀.₆Ta₀.₄O₁.₁₆N₀.₅ on GaN(0001)", "method": "The line-up is the mean of 10 stacks in r²SCAN, and the insulator's edges are the median of 6 vibrating cells in dielectric-dependent PBE0. All were quenched with the learned potential PET-MAD. The channel's edges are HSE06's, with spin–orbit coupling. The code is our DFT code, but for the channel's lattice and spin–orbit shift and the permittivity, which are VASP's. The interfaces are abrupt, with no interlayer. A stack has a gap if r²SCAN gives it over 0.3 eV at its one k-point. The others are averaged in, and the barriers are unsound if they are the majority. The optical permittivity is from r²SCAN in VASP.", "check_against_measurements": {"summary": "Barriers for holes were compared with 18 photoemission values from three groups, mostly of simple oxides on GaN. A change of insulator within one group's values was 0.63 eV off, against 1.03 eV for predicting no change, but among the metal oxides alone it was hardly better than predicting no change. Barriers for electrons failed the same check (1.6 eV off, no better than no change), and oxynitrides, the interface's own dipole and the other properties are unchecked.", "properties": {"barrier for holes": {"bar": "missed, with an error in a change of 0.63 eV, where 0.5 was allowed and predicting no change gives 1.03", "least_change_taken_as_resolved": "0.65 eV"}}, "failed": {"barrier for electrons": "an error in a change of 1.63 eV, against a bar of 0.50 and 1.60 for predicting no change"}}, "known_limit": "Against 12 measured cases on GaN and SiC, ten of this method's conduction edges were within about 0.8 eV, as often high as low. MgO's was about 3 eV too low, and that of an oxide of Al and Ti 1.5 eV too high. So a change in the barrier for electrons between insulators was no better than predicting none. Where our DFT code holds a lanthanide's 4f shell in the core, it uses pslibrary's PAW files with an added f projector. That projector was set by agreement with VASP, so a repeat in VASP isn't wholly independent.", "caveats": ["The learned potential treated Nd as La. DFT has Nd with its 4f shell in the core, so the edges leave out any 4f levels.", "By our own rule, a cell is partly crystallised if its cations' strongest Bragg peak is over half a perfect crystal's. Glassy ones have 0.15 to 0.4 of it, and some lie between.", "The hybrid's gaps of these glasses can miss those of real films by about 2 eV either way. Silica's is 9.9 eV against a measured 8.9 (Afanas'ev and Stesmans, 2000), and MgO's barriers on GaN are 2.3 eV for holes and 0.1 for electrons, against a measured 1.2 and 2.8 (Supardan and colleagues, 2019)."], "percent_of_stacks_with_a_gap": 100.0, "channel_gap_ev": 3.154, "values": {"electron_barrier_ev": 1.151, "hole_barrier_ev": -0.119, "insulator_gap_ev": 4.185, "density_g_cm3": 7.386, "optical_permittivity": 4.773}, "standard_errors_of_sampling": {"electron_barrier_ev": 0.189, "hole_barrier_ev": 0.126, "insulator_gap_ev": 0.119, "density_g_cm3": 0.062, "optical_permittivity": 0.034}, "partly_crystallised_but_counted_with_the_rest": {"stacks": "0 of 10", "cells_of_the_glass": "0 of 6"}, "definitions": "The barrier for holes is the channel's valence edge less the insulator's, and that for electrons is the insulator's conduction edge less the channel's. By our own rule, the glass's valence edge passes over one filled level for every 20 anions, which in oxides usually puts it 0.2 to 0.7 eV under the highest, and with nitrogen can put it further. Its conduction edge passes over up to as many empty levels that are spread over fewer than ten atoms.", "run_times": ["r²SCAN and HSE06 on the channel's crystal in our DFT code (4 atoms): 11 s on 16 vCPUs (Intel Xeon).", "melt, quench and vibrations of the glass with PET-MAD, 6 runs (93 atoms): 1,713 to 1,900 s each on 4 vCPUs (AMD EPYC).", "r²SCAN relaxation of the glass in our DFT code, 6 runs (93 atoms): 199 to 787 s each on 16 vCPUs (AMD EPYC, Intel Xeon).", "levels of the glass in our DFT code, once with HSE06 and twice with dielectric-dependent PBE0, 6 runs (93 atoms): 204 to 430 s each on 16 vCPUs (AMD EPYC, Intel Xeon).", "melt and quench of the insulator on the channel with PET-MAD, 10 runs (282 atoms): 1,299 to 1,952 s each on 16 vCPUs (AMD EPYC).", "r²SCAN relaxation of the stack in our DFT code, 10 runs (372 atoms): 650 to 1,608 s each on 16 vCPUs (AMD EPYC, Intel Xeon)."]}